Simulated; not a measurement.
{"property": "core-level binding energies and their shifts (XPS)", "surface": "amorphous HfO₂ with 6.7 OH per nm²", "species": "CH2 (methylene), adsorbed whole. Its C is bonded to 2 Hf and 1 O of the surface. Within the slab 1 Hf–O bond opened.", "structure_from": "r²SCAN+rVV10 in our DFT code relaxed it, after a search with a learned potential. It's the lowest structure found in which the adsorbate stays whole, but the search also met a lower product of a reaction. In that functional it lies at -2.43 eV from the clean slab and the free adsorbate.", "series": ["Core levels after adsorption of CHx on amorphous HfO₂ with 6.7 OH per nm², changing the number of H", "Core levels after adsorption of CH2 on hydroxylated amorphous oxides, changing the oxide"], "slab": "The slab was cut from a glass that the learned potential PET-MAD-S 1.6 quenched from the melt, and that r²SCAN+rVV10 relaxed to zero stress. Its lower part is held, and carries three split water molecules. That potential placed the water, and annealed the slab, and r²SCAN+rVV10 then chose among several forms. Here its cell has 63 O, 28 Hf, 16 H and C in all, on 1.19 nm², which makes 0.84 of the added species per nm². This is one patch of 1.2 nm² of one glass, whose sites differ from each other and from other patches'.", "definition": "A binding energy is the energy that takes one electron out of that atom's core shell, with the other electrons relaxed and the nuclei held, as in the main line of an X-ray photoelectron spectrum (XPS). It counts from the clean face's vacuum level, with the substrate's own lines held where they are on the clean face, as spectra are aligned in practice. A measured spectrum counts from the sample's Fermi level, and so lies several eV lower, so it's the distances between the lines here, the substrate's included, that compare with one. A shift is this line less the other, so that a positive one is a higher binding energy. Its initial-state part is the change in the depth of the shell's Kohn–Sham level without a hole, and its final-state part is the rest, which is negative where the hole is better screened. Satellites, multiplets and vibrations are left out.", "method": "Plane-wave PAW DFT in VASP 6.6.1, in r²SCAN, HSE06 and PBEsol, all on that one structure, with a cutoff of 450 eV, real-space projectors, Gaussian smearing of 0.05 eV, the Γ point, and the Coulomb kernel cut off across the vacuum. The PAW files are O, Hf_sv_GW, H and C. Each energy is the difference of two self-consistent total energies, with and without the hole (ΔSCF). The hole is spherical and has no spin, and the rest of the core is frozen. The runs have no spin. The electron leaves the slab. Our own classical correction turns the thin slab, with a hole in every cell, into a thick solid with one hole. It treats the hole as a charge in a layered dielectric (after Komsa and Pasquarello, Phys. Rev. Lett. 110, 095505, 2013), whose permittivity is the slab's own answer to a field in r²SCAN. With a hole the bands' fillings are held, with few or no empty bands, so VASP's warnings of too few bands and of their order are expected. The energy is minimised until a step gains under 3 meV, or for at most 16 steps (twice, if those still gain over 30), in PBEsol from the ground state's orbitals, and then in each other functional from the last one's. That aims at the state which grows out of the ground state, though where the hole pulls an empty level down, electrons can drift into it. Charges are Bader's, from critic2, and count the hole's own. They're only a rough guide to a shift, since a hole makes its atom's basin swell, and the border between two atoms of one element moves easily. So a species' gain of Bader electrons overstates what the hole draws from the slab, most of all where its atom is bonded to the surface. A bond here is a distance within about 0.4 Å of the sum of two covalent radii.", "scale": "The calculation gives only differences, so each functional is made to match one measured line of each element, which no shift depends on: C 1s at 290.84 eV in CH4 gas (as given by Wang and Chong, 2025); Hf 4f7/2 at 14.2 eV from the Fermi level in hafnium (as given by the X-Ray Data Booklet), with HSE06 made to match r²SCAN on HfCl4 gas instead; O 1s at 539.9 eV in H2O gas (as given by Ozaki et al., 2016). ", "known_errors": "Our lab check was on OH, water and small molecules on oxides, half of them on TiO₂. r²SCAN missed 14 measured shifts between two lines of one element in one sample by 0.30 eV on average, or 11% of their mean size (HSE06 by 0.31 eV and PBEsol by 0.29 eV), and by 1.1 at most, and had the right sign in 14 of the 14 of 0.2 eV or more. It missed 4 distances between lines of unlike elements by 0.34 eV on average, or 0.16% (HSE06 by 0.26 eV and PBEsol by 0.53 eV), and by 0.5 at most. That met our own marks. It had no case like this one, with such a species on this sort of substrate, so these values' errors may be larger. A transition metal's own line in a compound is less sure: r²SCAN missed 6 measured shifts of Ti, Cr, Fe and Co between gases by 0.45 eV on average, or 18% (HSE06 by 0.30 eV). The scale of Hf is set in a metallic crystal, and carries over to other materials less well. On such scales r²SCAN's binding energies of gases were off from measurements by -0.1 to +0.1 eV for Sn, -1.2 to -0.3 eV for Ti, -1.1 to -0.3 eV for Cr, +0.3 to +0.4 eV for Fe and +0.2 to +0.9 eV for Co (at most 0.3%), and no other element was tested. A distance between such a line and another element's has that error too, and shifts between like compounds should be surer. On the molecules by which we chose the PAW files, r²SCAN's shifts differed on average from those of all-electron PySCF, whose whole core relaxes, by 0.05 eV for C (1%; 10 molecules; 0.03 eV in the final-state part alone), 0.04 eV for Hf (2%; 3 molecules; 0.25 eV in the final-state part alone) and 0.03 eV for O (2%; 8 molecules; 0.05 eV in the final-state part alone). In tests on a few insulators and semiconductors, a line moved by 0.03 eV on average and 0.16 at most with the holes twice as far apart, at the same coverage (21 holes, in PBEsol); by 0.03 eV on average and 0.10 at most with a thicker slab (9 holes, in PBEsol); by 0.01 eV on average and 0.08 at most with a finer k-mesh (15 holes, in PBEsol); by 0.03 eV on average and 0.13 at most with a cutoff of 600 eV and exact projectors (9 holes, in r²SCAN). Between our thin slabs of one compound, the distance of the substrate's own lines from each other varies by up to about 0.4 eV (0.7 in SrTiO₃). No shift of a surface species from a free molecule was checked against measurements, and such a one also has the error of the face's vacuum level. The lines are for this coverage, and include the field of the species in the other cells. In three PBEsol tests outside metals, a quarter of the coverage moved a line by 0.14 to 0.37 eV, or 14 to 27% of the species' change to the vacuum level. A line also depends on its structure: bonds 0.02 Å shorter moved one molecule's Hf 4f by 0.22 eV.", "substrate": {"about": "Its own lines are of a hole on one atom near the clean slab's middle, which is only 6 Å under its outermost atoms, moved by their initial-state shifts to the mean of that element's atoms there.", "binding_energy_eV": {"Hf 4f7/2": {"r²SCAN": 20.53, "HSE06": 20.5, "PBEsol": 20.19}, "O 1s": {"r²SCAN": 534.35, "HSE06": 534.35, "PBEsol": 534.51}}, "standard_deviation_of_those_atoms'_levels_in_r²SCAN_eV": {"Hf": 0.2, "O": 0.3}, "electronic_permittivity_in_the_slab's_middle_in_r²SCAN": 4.4, "change_of_the_vacuum_level_from_the_clean_face's_in_r²SCAN_eV": 0.02}, "lines": [{"line": "C 1s", "atom": "C1", "which_is": "C in CH2, bonded to 2 H, and to O and 2 Hf of the surface", "atoms_like_it_with_itself": 1, "bond_lengths_ang": {"H": [1.1, 1.11], "surface O": [1.44], "surface Hf": [2.35, 2.54]}, "height_over_the_clean_face's_outermost_heavy_atom_ang": -2.0, "binding_energy_eV": {"r²SCAN": 288.9, "HSE06": 288.98, "PBEsol": 289.01}, "shifts": [{"from": "free CH4's C bonded to 4 H", "eV": {"r²SCAN": -1.94, "HSE06": -1.86, "PBEsol": -1.83}, "initial-state_part_in_r²SCAN_eV": 0.81, "final-state_part_in_r²SCAN_eV": -2.75}], "in_r²SCAN": {"bader_charge_without_and_with_the_hole_e": [-0.05, -0.73], "species'_gain_of_bader_electrons_with_the_hole": 0.81, "correction_for_the_hole's_images_already_included_eV": 2.46}}, {"line": "Hf 4f7/2", "atom": "Hf2", "which_is": "surface Hf bonded to 6 O, and to C of the species", "atoms_like_it_with_itself": 2, "bond_lengths_ang": {"O": [2.02, 2.05, 2.11, 2.14, 2.16, 2.24], "species C": [2.54]}, "height_over_the_clean_face's_outermost_heavy_atom_ang": -3.1, "binding_energy_eV": {"r²SCAN": 20.71, "HSE06": 20.71, "PBEsol": 20.34}, "shifts": [{"from": "the substrate's own line", "eV": {"r²SCAN": 0.18, "HSE06": 0.22, "PBEsol": 0.15}, "initial-state_part_in_r²SCAN_eV": 0.15, "final-state_part_in_r²SCAN_eV": 0.03}], "in_r²SCAN": {"bader_charge_without_and_with_the_hole_e": [2.62, 2.73], "range_of_the_like_atoms'_initial-state_shifts_from_this_one_eV": [0.0, 0.05], "correction_for_the_hole's_images_already_included_eV": 2.38}}, {"line": "O 1s", "atom": "O3", "which_is": "surface O bonded to 2 Hf, and to C of the species", "atoms_like_it_with_itself": 1, "bond_lengths_ang": {"Hf": [2.13, 2.16], "species C": [1.44]}, "height_over_the_clean_face's_outermost_heavy_atom_ang": -2.2, "binding_energy_eV": {"r²SCAN": 535.48, "HSE06": 535.49, "PBEsol": 535.63}, "shifts": [{"from": "the substrate's own line", "eV": {"r²SCAN": 1.13, "HSE06": 1.14, "PBEsol": 1.12}, "initial-state_part_in_r²SCAN_eV": 0.72, "final-state_part_in_r²SCAN_eV": 0.41}], "in_r²SCAN": {"bader_charge_without_and_with_the_hole_e": [-1.2, -0.72], "correction_for_the_hole's_images_already_included_eV": 2.43}}], "agreement_of_the_functionals": {"shifts_whose_sign_they_agree_on": 3, "shifts_whose_sign_they_disagree_on": 0, "their_mean_span": "0.07 eV, or 6% of the shifts' mean size"}, "clean_face's_top_atoms'_binding_energies_in_r²SCAN_eV": ["O bonded to H and 2 Hf, 2.6 Å deep: 535.39", "O bonded to H and 2 Hf, 1.3 Å deep: 536.52", "Hf bonded to 6 O, 3.3 Å deep: 20.79", "O bonded to H and Hf, 1.5 Å deep: 535.20", "Hf bonded to 7 O, 3.3 Å deep: 20.74", "O bonded to 3 Hf, 3.4 Å deep: 534.43", "O bonded to 4 Hf, 3.5 Å deep: 533.94", "O bonded to 4 Hf, 3.2 Å deep: 534.44"], "structure": {"about": "In Å, with z along the outward normal. The atoms with lines are numbered, and the rest of the species and the slab's nearest atoms follow.", "cell_ang": [[11.045, 0.0, 0.0], [-0.301, 10.819, 0.0], [0.0, 0.0, 23.0]], "atoms": ["C1 0.00 0.00 0.00", "Hf2 0.55 -2.22 -1.12", "O3 -1.01 -1.00 -0.24", "H -0.52 0.97 0.12", "H 0.46 -0.19 0.98", "O 1.60 -0.96 -2.31", "O 1.77 -3.83 -1.46", "O 1.56 -2.61 0.69", "Hf -2.37 -0.55 -1.83", "O -0.99 -2.20 -2.61", "H 1.27 2.02 0.94", "O -0.65 -4.06 -0.71", "Hf 1.03 1.13 -1.78", "H 1.78 -2.13 1.49", "O -3.06 -2.32 -1.01", "O 1.89 1.85 0.22", "O 0.26 -7.83 -1.47", "O -2.77 1.40 -1.15", "O -0.84 0.74 -2.71", "Hf -2.19 -3.96 -1.95", "Hf 2.79 -4.35 0.30", "Hf -1.56 -8.07 -2.54", "Hf 0.50 -5.72 -1.38", "H 0.31 -4.96 1.10"]}, "run_times": ["the ground state of a slab in VASP, in PBEsol and then r²SCAN and then HSE06, with its answer to a field (108 atoms): 1,240 s on 16 vCPUs (AMD EPYC).", "a core hole of a slab in VASP, in PBEsol and then r²SCAN and then HSE06, 3 runs (108 atoms): 1,366 to 1,532 s each on 16 vCPUs (AMD EPYC)."]}